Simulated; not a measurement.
{"formula": "FeSnF4", "space_group": "P-1", "property": "refractive index and optical absorption", "method": {"name": "r²SCAN+U by independent particles, moved to HSE06's gap, without excitons, local fields, phonons or spin–orbit coupling", "program": "dft", "known_error": "We have no test on magnets, and in our tests on 54 other crystals with direct gaps over 1.2 eV, it missed the refractive index measured below the gap by 3% on average."}, "notes": ["In a magnet one shift for all transitions is crude, and those within an ion's own shell, which colour many such crystals, are missing.", "The onsets share the error of HSE06's gap. In our tests on 44 magnetic insulators of 3d metals, HSE06 missed the measured gap, mostly an edge of absorption, by 0.7 eV on average, and was usually too wide.", "The remaining notes are on the crystal's structure and ground state.", "In our tests on five chlorides and bromides, the gap in r²SCAN with a U was up to 1.5 eV too narrow. We have tested no fluoride, whose gap may be several eV too narrow.", "r²SCAN+U can choose the wrong magnetic order, or give one to a crystal that really has none."], "values": {"refractive_index_at_long_wavelengths": 1.78, "electronic_permittivity": 3.18, "refractive_index_at_589_nm": 1.83, "refractive_index_at_589_nm_by_polarisation": {"at 53° from c": 1.79, "at 29° from a": 1.81, "along b": 1.89}, "birefringence_at_long_wavelengths": 0.078, "birefringence_at_589_nm": 0.098, "abbe_number": 23, "onset_of_direct_absorption_at_1_per_μm_eV": 3.51, "onset_above_band_gap_eV": 0.49, "onset_of_direct_absorption_at_10_per_μm_eV": 4.83, "direct_absorption_at_589_nm_per_μm": 0, "efficiency_of_an_ideal_solar_cell_0.5_μm_thick_by_direct_absorption_percent": 1.1}, "structure": {"cell": {"a": 5.11, "b": 5.433, "c": 6.808, "alpha": 71.26, "beta": 69.96, "gamma": 89.39}, "sites": [["Fe", "1a", 0, 0, 0], ["Fe", "1e", 0.5, 0.5, 0], ["Sn", "2i", 0.2339, 0.7371, 0.5365], ["F", "2i", 0.017, 0.9805, 0.3141], ["F", "2i", 0.1756, 0.4656, 0.3169], ["F", "2i", 0.2311, 0.349, 0.873], ["F", "2i", 0.3699, 0.8368, 0.8727]], "relaxed_in": "r²SCAN+U (U = 2.5 eV on Fe)", "starting_structure": "a calculated one from the Alexandria database"}, "ground_state": {"method": "r²SCAN+U", "program": "dft", "energy_above_hull_meV_per_atom": 17, "magnetic_order": "antiferromagnetic"}, "notes_on_the_results": {"notes": ["Every transition is moved up by 0.52 eV, which makes the least direct gap 3.03 eV, as in HSE06. That is also its band gap.", "The transition across r²SCAN+U's least direct gap is forbidden or nearly so: its Kane energy 2|p|²/m is under 0.01 eV. The first transition at that point whose mean Kane energy is 1 eV or more lies 1.81 eV higher.", "Direct absorption that is under 1 per μm, but can still matter in a thick piece, begins at the least direct gap of 3.03 eV.", "Some polarisation reaches 1 per μm at 3.44 eV, and at 4.86 eV all of them do, a spread of 1.42 eV. The first polarisation lies at 31° from b and the last at 34° from a, 88° apart. In between, the strongest absorption falls back to 1.0 per μm, at 4.54 eV.", "Up to 10 eV, the mean ε₂, smoothed, has peaks of 0.18 at 3.7 eV, 3.2 at 5.2 eV and 3.6 at 7.2 eV.", "Sunlight (AM1.5G) offers 1.7 mA/cm² above the band gap of 3.02 eV, of which a film 500 nm thick on a mirror, with no reflection at its front, absorbs 0.4. With only the radiative loss of a perfect absorber with that gap, a film's efficiency would be 1.1%."]}, "run_times": {"this_property": ["HSE06 single point with band energies (24 atoms, 24 k-points, bands at 7 k-points, spin-polarised): 91 s on 16 vCPUs (AMD EPYC).", "r²SCAN+U single point with independent-particle optics, 2 runs (24 atoms, 144 k-points, spin-polarised): 98 s (1 k-point for the optics, 58 empty bands) and 38 min (92 empty bands) on 16 vCPUs (AMD EPYC).", "Together these used 11 vCPU-hours."]}}